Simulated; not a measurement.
{"formula": "Lu2O3", "space_group": "Ia-3", "property": "relaxed structure and ground state", "method": {"name": "optB88-vdW", "program": "VASP 6.6.1", "in_general": "The crystal is relaxed with density functional theory in VASP, a plane-wave PAW code, using optB88-vdW, a nonlocal van der Waals functional, with spin. DFT starts from a learned potential's guess (PET-MAD or PET-OMat) where that lies near the starting structure, and from the starting structure too where the guess goes far. A few collinear magnetic orders are tried wherever a moment survives, and the relaxation keeps the starting symmetry unless such an order lowers it. All this is at 0 K, for perfectly ordered crystals, without zero-point energy, spin–orbit coupling or a Hubbard U. VASP gives the energies, forces and stresses, and our own optimiser moves the atoms and the cell, with the stress corrected for the finite cutoff."}, "values": {"volume_Å3_per_atom": 14.14, "density_g_per_cm3": 9.35, "formation_energy_eV_per_atom": -3.828, "band_gap_eV": 3.63, "least_direct_gap_eV": 3.63, "magnetic_order": "none"}, "structure": {"cell": {"a": 10.419}, "sites": [["Lu", "8a", 0, 0, 0], ["Lu", "24d", 0.283, 0, 0.25], ["O", "48e", 0.0974, 0.1419, 0.6298]], "relaxed_in": "optB88-vdW", "starting_structure": "a published one from the Crystallography Open Database, whose coordinates are uncertain", "before_relaxation": {"space_group": "Ia-3", "cell": {"a": 10.396}, "sites": [["Lu", "8a", 0, 0, 0], ["Lu", "24d", 0.28, 0, 0.25], ["O", "48e", 0.105, 0.135, 0.63]]}}, "measured": ["Measured at an unlisted temperature: a = 10.396 Å (Bommer, Zeitschrift für anorganische und allgemeine Chemie 241, 273, 1939; COD 1537844). Cells that old were often given in kX units, and so may be 0.2% too short. The relaxed volume is 0.7% larger. Only the cell is compared, since that entry's coordinates are uncertain."], "notes_on_the_results": {"notes": ["Relaxed Lu₂O₃: space group Ia-3, 40 atoms in the primitive cell, 14.14 Å³ per atom, 9.35 g/cm³", "Neighbours: Lu1 has 6 O at 2.25 Å [LuO₆ octahedron, angles 80 to 100°]. Lu2 has 6 O (2 at 2.20, 2 at 2.23 and 2 at 2.30 Å). O has 4 Lu at 2.20 to 2.30 Å. The shortest Lu–Lu distance is 3.45 Å.", "Formation energy: −3.828 eV per atom, from hcp Lu (space group P6_3/mmc) and O₂ molecules.", "Magnetism: no moments survive from a start with parallel spins.", "Band gap (optB88-vdW): 3.63 eV, direct, at Γ."]}, "run_times": {"this_calculation": ["The learned potential PET-MAD, first guess at the structure, which DFT may not use (40 atoms): 10 s on 4 vCPUs (Intel Xeon).", "VASP, optB88-vdW single point, 2 runs (40 atoms): 5.5 min (2×2×2 k-mesh, spin-polarised, light settings) and 14 min (32 k-points) on 32 vCPUs.", "The learned potential PET-OMat, finite-difference Hessian to precondition DFT's relaxation (40 atoms): 8 s on 4 vCPUs (Intel Xeon).", "VASP, optB88-vdW relaxation (40 atoms, 2×2×2 k-mesh, 4 steps): 10 min on 32 vCPUs (AMD EPYC).", "VASP, optB88-vdW single point with band energies (40 atoms, 3×3×3 k-mesh, bands at 27 k-points): 14 min on 32 vCPUs (AMD EPYC).", "Together these used 23 vCPU-hours."]}}